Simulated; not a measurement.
{"film": "amorphous InGaZnO₄ (cooled at 3 K/ps)", "defect": "an added water molecule", "method": "Plane-wave PAW DFT in our DFT code, at the one k-point (¼, ¼, ¼) and at the film's own fixed lattice. r²SCAN found the structures, with the middle of a smooth cutoff at 330 eV in the searches and then at 540 eV. HSE06, DD-PBE0 and HISS are single points at those structures, at 510 eV. DD-PBE0 has 1/ε∞ = 0.275 of exact exchange, by the film's calculated ε∞, and HISS is a double range-separated hybrid. An even number of electrons was relaxed without spin, and then tested for a lower magnetic state in r²SCAN, but not in the hybrids. \"HSE06, relaxed\" is no single point, but has each structure converged again in HSE06. At each charge DFT relaxed starting structures about the site. Where a first round of those gave a form of the wanted sort, with an even number of electrons, a learned potential proposed more. The lowest form of that sort was taken, which needn't be the lowest in the cell. Where hops were searched, it then settled, step by step, into any lower minimum that it reaches with its charge kept, either over less than 0.2 eV or, if that minimum is no hop away, by a way no higher than its lowest hop. The film wasn't annealed about it. Only the neutral molecule was searched, whole or split into two hydroxyls. For those, each H in turn was also tried on every O within 6 Å of the chosen one, so they needn't be neighbours. The first starts lay within about 3.5 Å of the chosen O, and were followed wherever they relaxed to. No dispersion correction was added, which would lower a molecule's energy in the film. Its turning and rattling are treated as harmonic vibrations, which is crude in a wide void. A formation energy counts from the free molecule at rest. A site that has no such form, as one that traps nothing, has no value. Two sites that lead to one form count once. Each quantity is over the sites that have it in all the methods shown, if there are at least four, and a method that lacks over a fifth of its sites isn't shown. Any groups are by the metals about the defect's anion, or for a level or a filling about the O that was taken out.", "film's_making": "The film is modelled by 8 cubic, periodic and stoichiometric cells of 168 atoms, with no surface and no hydrogen of their own. A learned potential cooled each from a melt, at 3 K/ps from 1,900 to 700 K, at no pressure. r²SCAN relaxed the cells to zero pressure, though a cube keeps a shear stress of about 1 GPa, and aged them: it put a vacancy (neutral, and +2) or a proton at each O, or a hydride beside each metal atom, relaxed, undid that and relaxed again, and kept any form that was over 0.04 eV lower with no O–O or metal–metal bond. A wider search can still find lower ones. A sputtered or ALD film isn't made so, and its structure may differ.", "known_errors": {"levels": "At 30 sites of ten such defects in three compositions, r²SCAN's search was repeated with up to twice the starts and other random shakes. Of their 55 forms, 51 kept their energy within 0.05 eV. The other four differed by 0.3 to 0.5 eV (20 to 35% of r²SCAN's mean gap), two each way, so a search can miss a lower form. In cells four times as large, relaxed again in r²SCAN at the lower cutoff and with no new search, 55 formation energies moved by 0.13 eV, and 39 levels by 0.12 (root mean squares; both about 9% of that gap). Those of charged added O, of two holes and of two trapped electrons moved by up to 0.5. At the same structures, 16 r²SCAN levels differed in VASP by 0.04 eV, and 47 formation energies by 0.08 (root mean squares; 3 and 6% of that gap)."}, "lab_check": {"levels": "No energy or level of this defect in an amorphous film was compared with a measurement, so those and their trends with composition are unchecked. In crystals, the enthalpies of making Zn(OH)₂, GaOOH and In(OH)₃ from their metals' oxides and water vapour were compared with measured ones, at 298 K and with r²SCAN's harmonic modes. HSE06's were 20% off (0.14 eV for each H₂O; a root mean square), within our bar of 0.2 eV, DD-PBE0's 19%, HISS's 18% and r²SCAN's 6%. HSE06's changes between metals were off by 97% of the measured changes (0.2 eV), which misses our bar of 50%, mostly as it binds GaOOH's water too weakly. The other hybrids' were about as far off, and r²SCAN's by 25%."}, "density_g/cm³": 5.88, "sites": "8 in 8 cells, each an O that was chosen beside its cell's widest void", "of_which_are_in_a_lower_form_of_their_cell,_to_which_the_defect_led,_and_needn't_be_typical": 1, "mean_gap_eV": {"r²SCAN": 1.48, "HSE06": 2.61, "DD-PBE0": 3.55, "HISS": 3.53, "HSE06, relaxed": 2.66}, "the formation energy at charge 0, as two hydroxyls, in eV": {"sites": 7, "mean": {"r²SCAN": -1.18, "HSE06": -0.87, "DD-PBE0": -0.93, "HISS": -1.08, "HSE06, relaxed": -0.87}, "standard_deviation": {"r²SCAN": 0.28, "HSE06": 0.29, "DD-PBE0": 0.3, "HISS": 0.36, "HSE06, relaxed": 0.29}, "least": {"r²SCAN": -1.46, "HSE06": -1.28, "DD-PBE0": -1.38, "HISS": -1.72, "HSE06, relaxed": -1.29}, "most": {"r²SCAN": -0.64, "HSE06": -0.38, "DD-PBE0": -0.45, "HISS": -0.66, "HSE06, relaxed": -0.39}}, "the formation energy at charge 0, as a whole molecule, in eV": {"sites": 7, "mean": {"r²SCAN": -0.57, "HSE06": -0.25, "DD-PBE0": -0.28, "HISS": -0.36, "HSE06, relaxed": -0.25}, "standard_deviation": {"r²SCAN": 0.21, "HSE06": 0.19, "DD-PBE0": 0.19, "HISS": 0.19, "HSE06, relaxed": 0.19}, "least": {"r²SCAN": -0.79, "HSE06": -0.48, "DD-PBE0": -0.5, "HISS": -0.57, "HSE06, relaxed": -0.48}, "most": {"r²SCAN": -0.24, "HSE06": 0.05, "DD-PBE0": 0.02, "HISS": -0.04, "HSE06, relaxed": 0.05}}, "the energy of the lowest two hydroxyls over the lowest whole molecule's, in eV": {"sites": 8, "mean": {"r²SCAN": -0.47, "HSE06": -0.47, "DD-PBE0": -0.49, "HISS": -0.55}, "standard_deviation": {"r²SCAN": 0.42, "HSE06": 0.44, "DD-PBE0": 0.45, "HISS": 0.48}, "least": {"r²SCAN": -1.22, "HSE06": -1.19, "DD-PBE0": -1.19, "HISS": -1.19}, "most": {"r²SCAN": 0.23, "HSE06": 0.28, "DD-PBE0": 0.28, "HISS": 0.27}}}